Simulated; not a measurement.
{"formula": "TlGa(SeO4)2", "space_group": "C2/m", "property": "elastic stiffness", "method": {"name": "r²SCAN, from the stresses under strains of about 1% with the atoms relaxed, at 0 K", "program": "dft", "known_error": "In our tests of r²SCAN on semiconductors and insulators without moments, the bulk modulus was typically 6% from the measured one (167 crystals), and the shear modulus 4%, mostly too high (57)."}, "notes": ["The constants are the independent ones, in Voigt's notation, with x along a and y in the plane of a and b.", "The first three moduli are a polycrystal's, as Hill's means of Reuss's and Voigt's bounds, and they give the sound speeds and the Debye temperature. The hydrostatic bulk modulus is a single crystal's, in the limit of zero pressure. The minimum conductivity is Cahill's estimate of what vibrations alone would carry in the same solid fully disordered, at high temperature, and isn't the crystal's.", "An elastically stable crystal can still have unstable vibrations.", "The values leave out spin–orbit coupling.", "The remaining notes are on the crystal's structure and ground state.", "The gap in r²SCAN is typically 20 to 30% too narrow, by our tests."], "caution": "Some of these results are doubtful; see the notes after them.", "values": {"bulk_modulus_GPa": 38.7, "shear_modulus_GPa": 22.0, "young_modulus_GPa": 55.4, "poisson_ratio": 0.26, "elastically_stable": true, "elastic_constants_GPa": {"C11": 69.1, "C12": 35.8, "C13": 12.7, "C22": 154, "C23": 26.3, "C33": 49.3, "C44": 15.9, "C55": 16.1, "C66": 24.3, "C15": -9.9, "C25": -3.7, "C35": -7.5, "C46": 3.1}, "density_g_per_cm3": 5.09, "hydrostatic_bulk_modulus_GPa": 30.4, "bulk_modulus_bounds_GPa": [30.4, 46.9], "shear_modulus_bounds_GPa": [19.5, 24.4], "universal_anisotropy_index": 1.8, "bulk_over_shear_modulus": 1.76, "young_moduli_along_x_y_z_GPa": [55.5, 126, 41.7], "linear_compressibilities_along_x_y_z_per_TPa": [13.1, 0.58, 19.2], "longitudinal_sound_speed_km_per_s": 3.65, "transverse_sound_speed_km_per_s": 2.08, "mean_sound_speed_km_per_s": 2.31, "debye_temperature_K": 277, "minimum_lattice_thermal_conductivity_W_per_m_K": 0.71}, "structure": {"cell": {"a": 8.254, "b": 5.38, "c": 8.275, "beta": 96.23}, "sites": [["Tl", "2a", 0, 0, 0], ["Ga", "2c", 0, 0, 0.5], ["Se", "4i", 0.3767, 0, 0.6899], ["O", "4i", 0.2359, 0, 0.5327], ["O", "4i", 0.3146, 0, 0.8684], ["O", "8j", 0.0053, 0.2523, 0.326]], "relaxed_in": "r²SCAN", "starting_structure": "a calculated one from the Alexandria database"}, "ground_state": {"method": "r²SCAN", "program": "dft", "energy_above_hull_meV_per_atom": 0, "magnetic_order": "none"}, "notes_on_the_results": {"notes": ["The crystal is so anisotropic that its polycrystal's bulk modulus, and what follows from that, is only a rough guide."]}, "run_times": {"this_property": ["r²SCAN relaxation in a fixed cell for the elastic constants, 9 runs (12 atoms, 108 k-points): from 5 s (1 step) to 24 s (5 steps) on 16 vCPUs, summing to 2.5 min."]}}